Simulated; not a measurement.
{"formula": "Sc4SiC2S", "space_group": "P-6m2", "property": "plasma frequency and Fermi velocity", "method": {"name": "r²SCAN", "program": "The DFT code and BoltzTraP2 26.3.1", "known_error": "In our tests on 28 metals, its plasma frequencies missed the measured ones by 13% in the median and were mostly too high, most of all in the magnets Fe and FeSn, at 1.7 and 2.6 times the measured."}, "notes": ["BoltzTraP2 interpolated the bands from 300 irreducible k-points. The sums over the Fermi surface are at 300 K, without spin–orbit coupling. The plasma frequency is Drude's, unscreened. All electrons are taken to have one mean free path λ, which isn't calculated. Correlations that make electrons heavier are left out."], "caution": "Some of these results are doubtful; see the notes after them.", "values": {"plasma_frequency_eV": 3.52, "rms_fermi_velocity_1e5_m_per_s": 9.43, "resistivity_times_mean_free_path_1e-16_ohm_m2": 37.6, "lowest_plasma_frequency_eV": 0.08, "highest_plasma_frequency_eV": 4.31, "resistivity_times_mean_free_path_along_best_axis_1e-16_ohm_m2": 25.1, "resistivity_times_mean_free_path_along_worst_axis_1e-16_ohm_m2": null}, "structure": {"cell": {"a": 3.379, "c": 12.912}, "sites": [["Sc", "2g", 0, 0, 0.3626], ["Sc", "2h", "1/3", "2/3", 0.1723], ["Si", "1a", 0, 0, 0], ["C", "2i", "2/3", "1/3", 0.2667], ["S", "1d", "1/3", "2/3", 0.5]], "relaxed_in": "r²SCAN", "starting_structure": "a calculated one from the Open Quantum Materials Database"}, "ground_state": {"method": "r²SCAN", "program": "dft", "energy_above_hull_meV_per_atom": 71, "magnetic_order": "none"}, "notes_on_the_results": {"notes": ["The plasma frequency is 4.31 eV in the ab plane and 0.08 along c, with a root mean square of 3.52. On their own k-mesh, these sums have 0.085 states per eV and atom at the Fermi level.", "The resistivity times λ is 25.1 × 10⁻¹⁶ Ω m² in the ab plane and 75000 along c, with a harmonic mean of 37.6. A product of over 999 isn't given as a value, since it is only rough, and the k-mesh's noise can make it far too low.", "A plasma frequency under 0.2 eV may be mostly the k-mesh's noise."]}, "run_times": {"this_property": ["r²SCAN single point with band energies, 2 runs (8 atoms, 432 k-points): 20 s (bands at 72 k-points) and 20 s (bands at 120 k-points) on 4 vCPUs (AMD EPYC).", "r²SCAN single point with band energies, 3 runs (8 atoms, 432 k-points): from 10 s (bands at 300 k-points) to 12 s (bands at 320 k-points) on 16 vCPUs (AMD EPYC), summing to 32 s.", "BoltzTraP2, band interpolation and Boltzmann transport, 3 runs (8 atoms, 4 bands): from 7 s (72 irreducible k-points) to 9 s (300 irreducible k-points) on 4 vCPUs (AMD EPYC), summing to 23 s.", "Together these used 13 vCPU-minutes."]}}